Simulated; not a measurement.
{"formula": "Cs2TlTa6Cl18", "space_group": "R-3", "property": "relaxed structure and formation energy", "method": {"name": "r²SCAN+rVV10", "program": "dft", "known_error": "On compounds with a large volume per atom in our tests, it missed measured formation enthalpies by 0.06 eV per atom and volumes by 1.7% on average. Its competing phases and elements may have used any of our builds. Put on one zero, their energies agreed within 0.13 meV per atom in nine of ten, but about one magnetic run in fifty ended in another state."}, "notes": ["A learned potential took the relaxation's first steps, and DFT finished it. No distortion of lower symmetry was looked for, except any that an order of spins or orbitals brings, so the crystal may be unstable against one.", "The values with spin–orbit coupling rest on a further run, with no atom moved and the spins started along c. All the others leave it out.", "In our tests the cohesive energies of 22 transition metals missed by 0.4 eV per atom on average, and a compound carries its elements' errors in proportion.", "Without spin–orbit coupling, which lowers free atoms of Tl, Pb, Bi and Po, the cohesive energy is too high.", "A label such as Cl1 counts that element's sites, in the structure's order.", "The formation energy is relative to bcc Cs, hcp Tl, bcc Ta and Cl₂ molecules.", "Our list of phases has no other structure of this formula, so none was compared.", "Its gap is called direct or indirect in the zone of the magnetic cell, which is twice as large as the crystal's primitive cell and folds its bands.", "r²SCAN+rVV10 can choose the wrong magnetic order, or give one to a crystal that really has none."], "caution": "Some of these results are doubtful; see the notes after them.", "structure": {"cell": {"a": 9.517, "c": 26.718}, "sites": [["Cs", "6c", 0, 0, 0.2803], ["Tl", "3a", 0, 0, 0], ["Ta", "18f", 0.0245, 0.189, 0.5446], ["Cl", "18f", 0.0287, 0.2219, 0.395], ["Cl", "18f", 0.0337, 0.2815, 0.9324], ["Cl", "18f", 0.0794, 0.4942, 0.8327]], "relaxed_in": "r²SCAN+rVV10", "before_relaxation": {"source": "a guess, made by putting other elements into another crystal's structure, and relaxing or resizing it with learned potentials", "space_group": "R-3", "cell": {"a": 9.718, "c": 27.02}, "sites": [["Cs", "6c", 0, 0, 0.2822], ["Tl", "3a", 0, 0, 0], ["Ta", "18f", 0.0213, 0.1841, 0.544], ["Cl", "18f", 0.0245, 0.2162, 0.3965], ["Cl", "18f", 0.0298, 0.2882, 0.9328], ["Cl", "18f", 0.0727, 0.4985, 0.8331]]}}, "values": {"formation_energy_eV_per_atom": -1.704, "energy_above_hull_meV_per_atom": 0, "cohesive_energy_eV_per_atom": 4.58, "band_gap_eV": 0.27, "gap_is_direct": false, "least_direct_gap_eV": 0.31, "density_g_per_cm3": 5.21, "volume_Å3_per_atom": 25.88, "magnetic_order": "antiferromagnetic", "kind_of_order_is_decided_in_this_method": true, "net_moment_μB_per_formula_unit": 0.0, "formation_energy_with_spin_orbit_eV_per_atom": -1.695, "band_gap_with_spin_orbit_eV": 0.27, "dimensions_of_bonding": 3, "is_polar": false, "nearest_neighbours_Å": {"Ta–Cl": 2.45, "Tl–Cl": 3.11, "Cs–Cl": 3.36}, "neighbours": {"Cs": "12 Cl at 3.36 to 3.76 Å [CsCl₁₂ anticuboctahedron]", "Tl": "6 Cl at 3.11 Å [TlCl₆ octahedron]", "Ta": "5 Cl (2 at 2.45, 2 at 2.46 and 1 at 2.53 Å) and 4 Ta (2 at 2.92 and 2 at 2.93 Å)", "Cl1": "2 Ta at 2.46 Å (73° apart) and 2 Cs at 3.65 and 3.76 Å", "Cl2": "1 Ta at 2.53 Å, 1 Tl at 3.11 Å and 1 Cs at 3.36 Å", "Cl3": "2 Ta at 2.45 Å (73° apart) and 1 Cs at 3.73 Å"}, "lowest_mixture_of_other_formulas": [{"formula": "Cs2Ta3Cl9", "space_group": "C2/m", "share_of_atoms": 0.324, "formation_energy_eV_per_atom": -1.828, "structure_is_by_analogy": true}, {"formula": "Ta2Cl5", "space_group": "Ia-3d", "share_of_atoms": 0.292, "formation_energy_eV_per_atom": -1.591, "structure_is_from": "the Materials Project"}, {"formula": "Tl2Ta3Cl9", "space_group": "C2/m", "share_of_atoms": 0.259, "formation_energy_eV_per_atom": -1.495, "structure_is_from": "the Materials Project"}, {"formula": "Cs2TaCl6", "space_group": "I4/mmm", "share_of_atoms": 0.125, "formation_energy_eV_per_atom": -2.044, "structure_is_from": "the Materials Project"}], "energy_above_that_mixture_meV_per_atom": -4}, "notes_on_the_results": {"notes": ["The hull is built from a list of measured and predicted phases of these elements, in the same method. Most of those were relaxed by a learned potential and then loosely by DFT, which in a few left the potential's cell as it was. Unlike the crystal, the competing phases and elements weren't searched for opposed orders of spins that no one atom holds, which could lower some of them.", "Through its 6 Cl, Tl shares corners with 6 Ta. Through its 5 Cl, Ta shares corners with 1 Tl and 4 Ta (Ta–Cl–Ta 73°). That count leaves out Cs.", "The relaxed crystal is itself among the listed phases, one built by analogy with a form of Cs₂PbTa₆Cl₁₈.", "Each spin is spread over several atoms or lies between them. The spin density's absolute value adds up to 1.16 μB per formula unit, and the moments within atomic spheres, without their signs, to 0.57. The state that counts as parallel spins has a net moment of 1.00 μB per formula unit.", "Spin–orbit coupling changes the gap by at most a third, and on average narrows the direct gaps by under a third of the least one, so the bands are taken not to be inverted by it. Its band edges weren't searched for again with spin–orbit coupling, so its gap with that may be too wide.", "In r²SCAN+rVV10, a gap as narrow as this crystal's is often half the real one, or less."]}, "run_times": {"relaxation_and_ground_state": ["The learned potential PET-MAD, first guess at the structure, which DFT may not use (27 atoms): 12 s on 4 vCPUs (Intel Xeon).", "r²SCAN+rVV10 single point, 5 runs (27 atoms): from 10 s (25 k-points, light settings) to 73 s (25 k-points, spin-polarised, light settings) on 16 vCPUs (Intel Xeon), summing to 2.2 min.", "r²SCAN+rVV10 relaxation, 3 runs (27 atoms): from 28 s (162 k-points, 2 steps) to 32 s (4×4×4 k-mesh, spin-polarised, 2 steps) on 16 vCPUs (Intel Xeon), summing to 92 s.", "r²SCAN+rVV10 single point, 4 runs (spin-polarised, light settings): from 18 s (27 atoms, 2×2×2 k-mesh) to 57 s (54 atoms, 4 k-points) on 4 vCPUs, summing to 2.3 min.", "r²SCAN+rVV10 single point, 8 runs (54 atoms, spin-polarised): from 71 s (81 k-points) to 3.1 min (32 k-points) on 16 vCPUs, summing to 15 min.", "r²SCAN+rVV10 relaxation (54 atoms, 32 k-points, spin-polarised, 2 steps): 53 s on 16 vCPUs (Intel Xeon).", "r²SCAN+rVV10 single point with band energies, 3 runs (54 atoms, spin-polarised): from 64 s (16 k-points, bands at 10 k-points) to 8.3 min (32 k-points, bands at 71 k-points) on 16 vCPUs (Intel Xeon), summing to 11 min.", "r²SCAN+rVV10+SOC single point with band energies (54 atoms, 16 k-points, bands at 10 k-points): 34 min on 16 vCPUs (Intel Xeon).", "Together these used 18 vCPU-hours."]}}